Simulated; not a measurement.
{"title": "A matched pair for the selective deposition of Si₃N₄: SiH₂I₂, with no inhibitor, on H-terminated Si and on SiOCH", "precursor": "SiH₂I₂ [diiodosilane]", "series": ["Selective deposition: each precursor, with no inhibitor, on two surfaces. The first is Si(100)-(2×1), with one H on each dimer atom, and the second is methylated amorphous SiO₂ (a model of SiOCH), with 2.8 Si–CH₃ and 1.4 OH per nm²"], "method": "Plane-wave PAW DFT, on periodic slabs. Learned potentials quenched any glass and proposed the poses and paths, and r²SCAN+rVV10 refined the lowest, so it gives the structures, bond lengths and charges. The other functionals' energies are single points on those structures, with hybrids only where the slab has a gap. A lower pose or path may exist, and only a few sorts of first reaction were searched.", "known_errors": "Such calculations failed our test of whether they predict a measured selectivity. A kinetic rule, which we fixed beforehand, turned their energies into a call of growth on one surface, on the other, or with no selectivity. It was right for 22 of 50 published cases (44%), where always saying “no selectivity” is right for 25. Of the 25 selective cases it got 6 and had 3 backwards, and it called 9 of the other 25 selective. Where all the functionals agreed it was right for 19 of 38. On 24 further cases it got 11, as does that same guess. This tests the slabs, the energies and that rule together, and says nothing of any one energy's accuracy. The simpler comparisons of rates that are given here weren't tested themselves, and neither they nor the methods' agreement should be read as a forecast of whether or where a film grows. Each surface is one small, ideal patch, which is taken to stay as it is. A rate is that of the most reactive site that was found, however scarce, so a face with few such sites can seem as reactive as one with many. Steps, grain boundaries, dirt, later reactions, the precursor's decomposition in the gas and the growth of nuclei are left out, so a ratio of first steps' rates isn't a film's selectivity. This method's transition states missed our check against measurements: r²SCAN+rVV10 put 18 of 19, mostly of small molecules on silicon and metals, lower against the gas than experiments do, and was off by 0.38 eV on average (76% of their mean size, or 3.7 decades in a rate at 250 °C), and rev-vdW-DF2 by 0.30 eV (59%). A second check judged r²SCAN+rVV10's mean errors by pass marks that we fixed beforehand. Its measurements are mostly of small molecules, and its desorptions mostly of weakly bound ones, near 200 K. The 55 free-energy barriers to desorption from metals were 22% off, mostly too high, which passes, but is no better than guessing one value for all (rev-vdW-DF2 was 30% off, mostly too low, and misses). Without Au and Ag r²SCAN+rVV10's error is 32%, which would miss. The 31 on bare oxides and graphite were 18% off, which passes (rev-vdW-DF2 was 29% off, and misses). The 20 prefactors of desorption were 1.5 decades off, mostly too high, which only just passes, but is no better than guessing one value for all. The 16 free-energy barriers to a first reaction on metals were 26% off, mostly too low, which misses (rev-vdW-DF2 was 26% off, mostly too low, and misses). The 14 free-energy barriers to a layer's decomposition on metals were 51% off, mostly too high, which misses, and is no better than guessing one value for all (rev-vdW-DF2 was 50% off, and misses). The worst was four times too high, in a perfect layer that left its fragments no free site, and 3 more layers gave no value. The 10 chances that a precursor reacts at a collision were 4.2 decades off, too high in 8, which misses, and is no better than guessing one value for all (rev-vdW-DF2 was 4.0 decades off, too high in 8, and misses). About half of those references are our estimates from the dose that saturates a face, whereas the calculation is for its best site. The 12 chances that H₂ or CH₄ reacts at a collision with a metal were 1.6 decades off, too high in 12, which passes (rev-vdW-DF2 was 1.0 decades off, too high in 10, and passes). The 43 full layers' densities were 27% off, which misses. On metals the outcome was right for 42 of 43 molecules that react on heating, and 18 of 27 that leave whole, which misses. Another 5 of its slowest cases hadn't ended. No rate was checked for a precursor of Mo, Ru or Hf, on a native oxide, or for any precursor on a layer. Our H-terminated Si(100) is taken to keep all its H, but a dimer's loss of H₂ costs only 2.2 eV on average in r²SCAN+rVV10. So a hot face has some bare dimers, whose reactions are left out, and can outweigh those that are given. The SiOCH slab may not be in its lowest form. ", "definitions": "Energies are electronic ones, in eV, with no zero-point term. A binding energy, a top and a reaction energy count from the surface and the molecule apart, and are negative where they lie lower. A reaction's top is its highest saddle, or what stands in for one, and its products may lie higher still. Its barrier is that top above the whole molecule's bound state, as it's given. No barrier was searched between that state and the gas or a path's start, so the desorption barrier is taken as the binding's size. A reaction's values are those of the site where its path was followed, and its product may lie lower at another. A table of the fastest reaction's rates takes each method's own fastest at each temperature. A star marks what is bound to the surface, and ·H a molecule or ligand that has taken up a hydrogen.", "rates": {"about": "Rates are by transition-state theory, from each named method's energies on r²SCAN+rVV10's structures, with a value for each temperature. The spread is the range of the methods' logarithms. rev-vdW-DF2 and optB88-vdW are close kin, so their agreement shows little. Gases are ideal, with their translation, rigid rotation, symmetry number and spin. Calculated vibrations are r²SCAN+rVV10's harmonic ones, of the whole molecule and of the surface's light atoms that it engages. A small imaginary one counts as real, and any under 50 cm⁻¹ is raised to that. Estimated vibrations come from a rule of ours, which turns a gas's rigid motions into soft vibrations and is fitted to calculated ones, so their prefactors are only typical ones. On 919 calculated states, most of them outside that fit, it misses the free energy's thermal part by 12% on average (about 13-fold in a rate at 280 °C), and by far more with bulky ligands, so it's shifted to match a like calculated state where there is one. Every site is taken to cover 0.2 nm², to match the calculated one, to ignore its neighbours and to trap each molecule that strikes it while it's empty. Desorption follows from that by detailed balance. “At once” marks a constant over kT/h, about 10¹³ s⁻¹, where this theory fails and no spread is given. A reaction's rate is how fast an unreacted site is converted for good, if that were its only reaction. A product can fall back until its by-product leaves, or until a further step uses it up, which is assumed to take a second. Only the time that a site spends unreacted is counted, so a rate can exceed that step's. The rate includes the wait for a molecule, so it can't exceed the collisions, and methods that all reach that limit may still differ on the barrier. Tunnelling, other conformers and a weakly bound molecule's free gliding are left out, so the spread isn't the whole error. These are single steps on an ideal face, and not rates of growth.", "celsius": [250, 400, 550], "pressures_Pa": {"precursor": 10}}, "surfaces": {"H-terminated Si": {"is": "Si(100)-(2×1), with one H on each dimer atom", "note": "This is the flat monohydride, whereas a wafer that was last cleaned in HF is rougher and richer in H.", "slab's_band_edges_from_the_vacuum_eV": {"r²SCAN+rVV10": {"highest_filled": -5.24, "lowest_empty": -3.56}, "HSE06-D3(BJ)": {"highest_filled": -5.49, "lowest_empty": -3.37}}}, "SiOCH": {"is": "methylated amorphous SiO₂ (a model of SiOCH), with 2.8 Si–CH₃ and 1.4 OH per nm²", "note": "This is one patch of 1.5 nm² of one glass, whose sites differ from each other and from other patches'. It has strained small rings, and hollows about 5 Å deep. Its methyls are all on top, where a real low-k film also has them inside, and often pores.", "slab's_band_edges_from_the_vacuum_eV": {"r²SCAN+rVV10": {"highest_filled": -7.73, "lowest_empty": -1.43}, "HSE06-D3(BJ)": {"highest_filled": -8.57, "lowest_empty": -1.24}}}}, "precursor_on_the_clean_surfaces": {"H-terminated Si": {"cell": "1.18 nm², 80 atoms before the gas, 2×2 k-points and 510 eV", "whole_molecule": {"held_by": "no bond or hydrogen bond, going by distances", "shortest_distances_Å": {"its Si to the face's H": 2.77}, "binding_energy_eV": {"r²SCAN+rVV10": -0.37, "rev-vdW-DF2": -0.38, "optB88-vdW": -0.51, "HSE06-D3(BJ)": -0.62, "ωB97M-V": -0.5, "spread": "0.25 eV (68%)"}, "vibrations": "calculated", "desorption": {"log10_rate_constant_per_second": {"r²SCAN+rVV10": ["at once", "at once", "at once"], "rev-vdW-DF2": ["at once", "at once", "at once"], "optB88-vdW": ["at once", "at once", "at once"], "HSE06-D3(BJ)": [12.0, 13.1, "at once"], "ωB97M-V": ["at once", "at once", "at once"]}}}, "fastest_reaction_by_r²SCAN+rVV10_at_400_C": {"equation": "Si–H* + SiH₂I₂ → Si–I* + SiH₃I", "sort": "a swap of its I for the hydrogen of the face's Si–H", "lengths_at_its_top_Å": {"Si–H, parting": 1.74, "Si–I, forming": 3.32, "Si–H, forming": 1.57}, "barrier_eV": {"r²SCAN+rVV10": 1.42, "rev-vdW-DF2": 1.31, "optB88-vdW": 1.34, "HSE06-D3(BJ)": 1.36, "ωB97M-V": 1.56, "spread": "0.25 eV (18%)"}, "top_eV": {"r²SCAN+rVV10": 1.05, "rev-vdW-DF2": 0.93, "optB88-vdW": 0.84, "HSE06-D3(BJ)": 0.74, "ωB97M-V": 1.06, "spread": "0.32 eV (30%)"}, "reaction_energy_with_the_by_product_in_the_gas_eV": {"r²SCAN+rVV10": -0.25, "rev-vdW-DF2": -0.28, "optB88-vdW": -0.31, "HSE06-D3(BJ)": -0.37, "ωB97M-V": -0.29, "spread": "0.12 eV (48%)"}, "desorption_barrier_of_the_by_product_eV": {"r²SCAN+rVV10": 0.26, "rev-vdW-DF2": 0.25, "optB88-vdW": 0.34, "HSE06-D3(BJ)": 0.39, "ωB97M-V": 0.33, "spread": "0.14 eV (54%)"}, "vibrations": "calculated", "log10_prefactor_per_second_at_400_C": 13.1}, "log10_rate_of_the_fastest_reaction_per_site_per_second": {"r²SCAN+rVV10": [-10.6, -8.2, -6.6], "rev-vdW-DF2": [-9.5, -7.3, -5.9], "optB88-vdW": [-8.6, -6.6, -5.3], "HSE06-D3(BJ)": [-7.7, -5.9, -4.8], "ωB97M-V": [-10.7, -8.3, -6.7], "spread": [3.0, 2.4, 1.9]}, "other_reactions": [{"equation": "Si–H* + SiH₂I₂ → Si–SiH₂I* + HI", "doubts": ["Some of these results are doubtful; see the notes after them."], "r²SCAN+rVV10": {"top_eV": 1.21, "reaction_energy_with_the_by_product_in_the_gas_eV": 0.44}, "notes_on_the_results": {"doubts": ["Its saddle is very loose, or another motion's.", "Its path passes through a neutral SiH₃I with no bond to the face, and then climbs 1.71 eV. That molecule may desorb first, so this rate is an upper limit."]}}, {"equation": "SiH₂I₂ → SiH₂I* + I*, opening one of the face's Si–Si bonds", "r²SCAN+rVV10": {"top_eV": 1.53, "reaction_energy_eV": -0.3}}]}, "SiOCH": {"cell": "1.45 nm², 109 atoms before the gas, 1×1 k-points and 540 eV", "whole_molecule": {"held_by": "1 hydrogen bond between its I and the face's H", "shortest_distances_Å": {"its I to the face's H": 2.76}, "bader_charge_of_the_bound_molecule_e": 0.07, "binding_energy_eV": {"r²SCAN+rVV10": -0.56, "rev-vdW-DF2": -0.56, "optB88-vdW": -0.78, "HSE06-D3(BJ)": -0.85, "ωB97M-V": -0.65, "spread": "0.29 eV (52%)"}, "vibrations": "calculated", "desorption": {"log10_rate_constant_per_second": {"r²SCAN+rVV10": [12.6, "at once", "at once"], "rev-vdW-DF2": [12.7, "at once", "at once"], "optB88-vdW": [10.5, 11.9, 12.8], "HSE06-D3(BJ)": [9.9, 11.5, 12.4], "ωB97M-V": [11.8, 12.9, "at once"], "spread": [2.8, null, null]}}}, "fastest_reaction_by_r²SCAN+rVV10_at_400_C": {"equation": "O–H* + SiH₂I₂ → O–SiH₂I* + HI", "sort": "exchange of its I with the face's O–H", "lengths_at_its_top_Å": {"O–H, parting": 0.99, "Si–I, parting": 2.75, "H–I, forming": 2.36, "Si–O, forming": 1.87}, "barrier_eV": {"r²SCAN+rVV10": 0.83, "rev-vdW-DF2": 0.89, "optB88-vdW": 0.94, "HSE06-D3(BJ)": 0.94, "ωB97M-V": 0.92, "spread": "0.11 eV (13%)"}, "top_eV": {"r²SCAN+rVV10": 0.27, "rev-vdW-DF2": 0.33, "optB88-vdW": 0.16, "HSE06-D3(BJ)": 0.09, "ωB97M-V": 0.26, "spread": "0.24 eV (89%)"}, "reaction_energy_with_the_by_product_in_the_gas_eV": {"r²SCAN+rVV10": -0.52, "rev-vdW-DF2": -0.48, "optB88-vdW": -0.65, "HSE06-D3(BJ)": -0.6, "ωB97M-V": -0.62, "spread": "0.17 eV (33%)"}, "desorption_barrier_of_the_by_product_eV": {"r²SCAN+rVV10": 0.19, "rev-vdW-DF2": 0.16, "optB88-vdW": 0.23, "HSE06-D3(BJ)": 0.25, "ωB97M-V": 0.2, "spread": "0.09 eV (47%)"}, "vibrations": "calculated", "log10_prefactor_per_second_at_400_C": 11.1}, "log10_rate_of_the_fastest_reaction_per_site_per_second": {"r²SCAN+rVV10": [-5.2, -4.5, -4.0], "rev-vdW-DF2": [-5.9, -5.0, -4.3], "optB88-vdW": [-4.2, -3.6, -3.3], "HSE06-D3(BJ)": [-3.5, -3.1, -2.9], "ωB97M-V": [-5.2, -4.4, -3.9], "spread": [2.4, 1.9, 1.4]}, "other_reactions": [{"equation": "O–H* + SiH₂I₂ → O–SiHI₂* + H₂", "r²SCAN+rVV10": {"top_eV": 0.9, "reaction_energy_with_the_by_product_in_the_gas_eV": -1.3}}]}}, "comparison": {"about": "These are calculated steps on ideal slabs, and no forecast of whether or where a film grows, even where the methods agree. A rule that we built on such steps called 22 of 50 published cases of selective deposition rightly (44%), where always saying “no selectivity” gets 25. What follows comes from the same states as the rates above. The precursor's uptake is how often an empty site gains it for at least a second. Where the bound molecule stays that long, every collision is assumed to count, less any that a calculated saddle before that state turns back. Otherwise it's the collisions times the chance of its likeliest reaction that leaves its central atom there. It has a range where a product can fall back or carry that atom off, or where the whole molecule, if it ignored its neighbours, would fill most sites but leaves within a second, as the further step that uses that state up takes a second or no time. Where r²SCAN+rVV10 has a by-product leave within that second, its calculated exit is the further step, and gives no range.", "log10_of_the_precursor's_uptake_on_H-terminated Si_over_that_on_SiOCH": {"r²SCAN+rVV10": ["-7.3 to -5.4", "-5.2 to -3.8", "-3.9 to -2.7"], "rev-vdW-DF2": ["-5.4 to -3.6", "-3.8 to -2.4", "-2.7 to -1.6"], "optB88-vdW": ["-6.4 to -4.4", "-4.6 to -3.0", "-3.4 to -2.1"], "HSE06-D3(BJ)": ["-6.1 to -4.1", "-4.3 to -2.8", "-3.2 to -1.9"], "ωB97M-V": ["-7.0 to -5.5", "-5.0 to -3.9", "-3.8 to -2.8"], "spread": [1.9, 1.5, 1.2]}, "at_400_C": "By r²SCAN+rVV10, on H-terminated Si the precursor is taken up by reacting (Si–H* + SiH₂I₂ → Si–SiH₂I* + HI), at about 10^-10 s⁻¹, or at about 10^-8 s⁻¹ if the product of another path (Si–H* + SiH₂I₂ → Si–I* + SiH₃I), which can fall back or desorb, is used up at once. On H-terminated Si part of that reaction's way has no calculated top, so the rate may be too high. On H-terminated Si that reaction may have an easier way than the one that is given, so the rate may be too low. On H-terminated Si every H is taken to stay, but some may leave as H₂ at this temperature, and the uptake at the freed atoms, which is left out, could be far faster and so overturn any lead of the other face's. On SiOCH the precursor is taken up by reacting (O–H* + SiH₂I₂ → O–SiH₂I* + HI), at about 10^-4 s⁻¹. Its calculated uptake is at least tenfold faster on SiOCH by all 5 methods. It's under 10^-4 s⁻¹ on both by r²SCAN+rVV10, rev-vdW-DF2 and ωB97M-V."}, "run_times": {"about": "Measured hours of all the calculations that this pair draws on, most of which other records share. A card is a GPU.", "programs": ["dft", "dft", "PET-MAD-S 1.6.0", "simple-dftd3 1.7"], "r²SCAN+rVV10": {"core_hours": 106.75}, "rev-vdW-DF2": {"core_hours": 6.94}, "optB88-vdW": {"core_hours": 9.64}, "HSE06-D3(BJ)": {"core_hours": 46.24, "card_hours": 0.01}, "ωB97M-V": {"core_hours": 117.5, "card_hours": 0.02}, "searches, and other runs": {"core_hours": 100.98, "card_hours": 0.15}}}